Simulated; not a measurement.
{"formula": "CuInHfSeS2", "space_group": "Cmcm", "property": "electronic permittivity and Born charges", "method": {"name": "HSE06 perturbation theory, with the ions held, on the structure from r²SCAN", "program": "dft", "known_error": "In our tests of HSE06 on 19 crystals without moments, the electronic permittivity was typically 2% from the measured one, and at worst 35% too low."}, "notes": ["The indices and the reflectance, at normal incidence, hold well below the gap and above the vibrations, and the polarisability is by Clausius and Mossotti's relation. A single permittivity is a mean over directions, and the single index and the reflectance follow from the mean electronic permittivity. The principal indices are listed lowest first, and the birefringence is their spread.", "Tensors have x along a and y in the plane of a and b, and a Born tensor is that of the atom at its site's listed position, with a row for each direction of the field.", "The structure's stability wasn't tested in HSE06.", "The values leave out spin–orbit coupling.", "The remaining notes are on the crystal's structure and ground state.", "r²SCAN puts Cu's and Ag's filled d levels too high, so such a compound's gap is typically 0.6 to 1.1 eV too narrow, and can close."], "caution": "Some of these results are doubtful; see the notes after them.", "structure": {"cell": {"a": 3.715, "b": 14.321, "c": 9.993}, "sites": [["Cu", "4c", 0, 0.4604, 0.25], ["In", "4c", 0, 0.7548, 0.25], ["Hf", "4a", 0, 0, 0], ["Se", "4c", 0, 0.072, 0.25], ["S", "8f", 0, 0.3815, 0.0532]], "relaxed_in": "r²SCAN", "starting_structure": "a calculated one from the Open Quantum Materials Database"}, "values": {"electronic_permittivity": 9.24, "refractive_index": 3.04, "principal_refractive_indices": [2.924, 3.071, 3.119], "birefringence": 0.195, "reflectance_below_the_gap": 0.255, "electronic_polarisability_Å3_per_formula_unit": 23.3, "electronic_permittivity_tensor": [[9.43, 0, 0], [0, 8.55, 0], [0, 0, 9.73]], "born_charges_e": [{"site": "Cu", "mean": 0.14, "tensor": [[0.28, 0, 0], [0, 0.33, 0], [0, 0, -0.17]]}, {"site": "In", "mean": 2.58, "tensor": [[2.31, 0, 0], [0, 3.68, 0], [0, 0, 1.76]]}, {"site": "Hf", "mean": 5.71, "tensor": [[6.72, 0, 0], [0, 3.12, 0.95], [0, 0.1, 7.3]]}, {"site": "Se", "mean": -2.74, "tensor": [[-1.6, 0, 0], [0, -2.18, 0], [0, 0, -4.46]]}, {"site": "S", "mean": -2.85, "tensor": [[-3.85, 0, 0], [0, -2.47, 0.31], [0, 0.86, -2.22]]}]}, "ground_state": {"method": "r²SCAN", "program": "dft", "energy_above_hull_meV_per_atom": 105, "magnetic_order": "none"}, "notes_on_the_results": {"notes": ["Those differ slightly, which adds to the error of any difference between the runs, and can by itself fail a check.", "The field's first k-mesh was too coarse, so HSE06's response is from a finer one.", "Where the gap without exact exchange is narrow or closed, as it is here, HSE06's electronic permittivity can be far off."]}, "run_times": {"this_property": ["HSE06 single point (12 atoms, 48 k-points): 38 s on 16 vCPUs (Intel Xeon).", "HSE06 DFPT permittivity and Born charges with their ground state (12 atoms, 48 k-points): 24 min on 32 vCPUs (Intel Xeon).", "r²SCAN DFPT permittivity and Born charges with their ground state (12 atoms, 48 k-points): 3.3 min on 16 vCPUs (Intel Xeon).", "r²SCAN DFPT permittivity and Born charges with their ground state (12 atoms, 120 k-points, 810-point k-mesh for the density and further k-points of its own for the field's response): 2.8 min on 16 vCPUs (Intel Xeon).", "HSE06 DFPT permittivity and Born charges with their ground state (12 atoms, 144 k-points, further k-points of its own for the field's response): 11 min on 32 vCPUs (Intel Xeon).", "Together these used 20 vCPU-hours."]}}